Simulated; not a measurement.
{"formula": "Ta2O5", "space_group": "C2/c", "property": "point defect", "of": {"defect": "Ce on Ta's site"}, "method": {"name": "r²SCAN supercell at one k-point, searched from several starting structures in PBEsol, corrected for its size, and set against HSE06's band edges, with the energies of the states that are stable or nearly so from a larger supercell of 168 atoms", "program": "VASP 6.6.1, with our DFT code for the band edges and the permittivity, and pydefect 0.10.1 for the correction", "known_error": "Levels of a 4f shell weren't checked against measurement, but in r²SCAN Eu's lay 1.1 and 2.9 eV nearer the valence band, in two crystals, than an empirical model of spectra puts them; formation energies were 0.5 eV off for Schottky and Frenkel pairs, nearly all in halides, and a like calculation of neutral oxygen vacancies was 0.8 eV off; those tests had no larger supercell."}, "notes": ["Charges from +1 to −2 were calculated, in a supercell of 70 atoms whose images lie 9.7 Å apart. There, at one mean-value k-point, away from Γ, VASP relaxed 30 defect structures with PBEsol, and then, with r²SCAN, the best at each charge that the defect held. A relaxation stops, often at its first step in the second functional, once it is predicted to gain under 4 meV more in the first or 8 meV in the second, and that gain is counted. One that runs out of steps may have up to 50 meV left. The size correction (after Kumagai and Oba) uses a static permittivity of 20 to 47 by axis.", "Where Ce has a partly filled d or f shell, its levels are less sure, since r²SCAN misplaces such a shell. Spin–orbit coupling is left out, though it is strong in the f shell of Ce.", "This Ce has no valence electron left to give once the defect's charge is −1, so at +1 the further holes are on the host's atoms. Only the nearest neighbours are listed, so longer bonds may be left out. In such a compound of Ta, HSE06's gap may be too wide as well as too narrow, and the levels' depths err with it. The edges' error also passes into the formation energies of charged states, and of those with a shallow or localised carrier.", "The remaining notes are on the crystal's structure and ground state.", "In a wide-gap oxide of Ti, V, Nb, Ta, Mo or W, the gap in r²SCAN is typically 0 to 15% below the measured edge of absorption, by our tests."], "values": {"host_band_gap_eV": 4.69, "stable_charges": [1, -1, -2], "transition_levels": [{"charges": "+1/-1", "above_valence_band_eV": 0.9, "below_conduction_band_eV": 3.79}, {"charges": "-1/-2", "above_valence_band_eV": 3.85, "below_conduction_band_eV": 0.84}], "formation_energy_with_fermi_level_at_valence_band_top_eV": {"+1": 2.08, "-1": 3.88, "-2": 7.74}, "formation_energy_with_fermi_level_in_mid_gap_eV": 1.54, "growth_for_these_energies": {"favours_the_defect": "most", "chemical_potentials_from_elements_at_0_K_eV": {"Ce": -8.95, "Ta": -8.07}, "in_equilibrium_with": ["O₂ gas at 1000 K and 1 bar", "solid CeO₂ from the Materials Project"]}, "unpaired_electrons": {"+1": 0, "-1": 0, "-2": 1}}, "structure": {"cell": {"a": 12.82, "b": 4.867, "c": 5.534, "beta": 103.83}, "sites": [["Ta", "8f", 0.1403, 0.2463, 0.2653], ["O", "4e", 0, 0.1032, 0.25], ["O", "8f", 0.1103, 0.4452, 0.975], ["O", "8f", 0.2049, 0.0707, 0.6276]], "relaxed_in": "r²SCAN", "starting_structure": "a calculated one from the Open Quantum Materials Database"}, "ground_state": {"method": "r²SCAN", "program": "our DFT code", "energy_above_hull_meV_per_atom": 0, "magnetic_order": "none"}, "notes_on_the_results": {"notes": ["Aligned by the mean electrostatic potential, HSE06's valence-band top lies 0.72 eV below r²SCAN's, and its conduction-band bottom 0.33 eV above r²SCAN's, whose gap is 3.64 eV with the supercell's settings. These values leave out spin–orbit coupling, which narrows the ground state's gap by 0.04 eV. Unless it is said below, a deep level stays put while those edges move, so its depth changes by that edge's shift.", "With r²SCAN, VASP also relaxed the states that are stable or nearly so in a larger supercell, of 168 atoms whose images lie 12.8 Å apart, and corrected them likewise. That changed their energies by +0.08 eV at +1, −0.01 eV at 0 with the hole trapped, −0.01 eV at −1 and +0.03 eV at −2. The results include those changes, while the structures, the relaxation that follows a capture and any other state's energy are the first cell's. Counting from the valence-band top, the first cell alone gave (+1/−1) at 0.95 eV; (−1/−2) at 3.82 eV.", "The level (+1/−1) takes more than one electron at once (negative U), and there the charge 0 lies 0.13 eV higher with its hole self-trapped (and its self-interaction taken out).", "At a charge of −1, it has 6 O at 2.06 to 2.35 Å, where Ta had 6 O at 1.84 to 2.15 Å. At a charge of −2, with one unpaired electron and 70% of the atoms' spin on one Ce, it has 6 O at 2.15 to 2.43 Å, where Ta had 6 O at 1.84 to 2.15 Å. At a charge of +1, it has 6 O at 2.07 to 2.48 Å, where Ta had 6 O at 1.84 to 2.15 Å, and lies 0.4 Å off the site, and one O atom has moved 0.8 Å off its site, and two O have formed a bond of 1.48 Å.", "The following capture's numbers are only for information, and aren't settled, since one of its two states is never stable. At a charge of 0 the defect can capture an electron from the conduction-band bottom, which frees 3.92 eV. The atoms then move, by 2.8 amu^½ Å in mass-weighted distance, and give 1.10 eV to phonons, so the emission peaks at 2.82 eV. Of that relaxation, 0.32 eV is the correction for the cell's size, mostly for the ions' polarisation beyond it. The motion and its forces are only those within the cell. By the forces that set off that motion, the phonons' mean energy is 54 meV, and so the Huang–Rhys factor is 20. That makes the band 0.58 eV wide at half its height in the cold, and 0.65 eV at 300 K. The two states' parabolas cross 1.8 eV up, which is the classical barrier to capture without light. Any error in HSE06's gap passes into these energies. This capture is at the level (0/−1), 0.78 eV above the valence-band top and 3.92 eV below the conduction-band bottom. That isn't among the levels above, since the state at a charge of 0 misses being stable by 0.13 eV where it comes nearest. In that state the hole traps itself. 65% of its orbital is on one O, with 16% in all on two more O and 7% on one Ce nearby. The first O's bond to Ta, of 1.88 Å, lengthens by 0.12 Å, and its bond to Ce, of 2.06 Å, lengthens by 0.14 Å.", "With the Fermi level at the valence-band top, the formation energy is 3.11 eV at a charge of 0. By these runs that charge is never stable.", "O₂ is taken as no richer than at 1000 K and 1 bar, and all else is at 0 K. With the Fermi level less than 0.82 eV below the conduction-band bottom its energy is below zero, so it would form until it had pushed the Fermi level back.", "The functionals r²SCAN, HSE06 and DD-RSH-CAM agree that this defect can turn positive (a donor level) or negative (an acceptor level), but not on its charges: in r²SCAN and HSE06 it is stable at a charge of +1, −1 and −2; in DD-RSH-CAM at +1, 0, −1 and −2. A level counts here however deep it is, and needn't dope the crystal. Of the levels that can be compared, (−1/−2) differs most: r²SCAN, HSE06 and DD-RSH-CAM put it 82%, 77% and 75% of the way up their gaps, and differ by 7% of the gap. These results aren't independent: each hybrid starts from r²SCAN's structures and spins and tries no other charge, and r²SCAN takes HSE06's band edges.", "Across a series of dopants on Ta's site in this crystal, r²SCAN, HSE06 and DD-RSH-CAM mostly agree on the trend of the levels that all three give as values. Among 12 dopants, 37 pairs of those levels have the same charges and lie at least 5% of the gap apart in some functional, and all three put 31 of these pairs in the same order. That leaves out any level that one of them doesn't settle, on which they may agree less. On whether a dopant can turn positive, negative, both or neither anywhere in the gap, they agree for 11 of the 12 whose stable charges all three give."]}, "run_times": {"this_property": ["Our DFT code, r²SCAN single point (14 atoms, 60 k-points): 4 s on 4 vCPUs (AMD EPYC).", "Our DFT code, HSE06 single point with band energies (14 atoms, 36 k-points, bands at 7 k-points): 61 s on 16 vCPUs (AMD EPYC).", "Our DFT code, r²SCAN single point with band energies (14 atoms, 120 k-points, bands at 4 k-points): 8 s on 4 vCPUs (AMD EPYC).", "Our DFT code, r²SCAN DFPT Γ-point phonons, permittivity and Born charges with their ground state (14 atoms, 60 k-points, further k-points of its own for the field's response): 23 s on 16 vCPUs (AMD EPYC).", "pydefect, finite-size charge corrections, 42 runs: 1 to 4 s each on 4 vCPUs, summing to 97 s.", "Its runs, timed or not, include those on the perfect crystal, and any on an element, but not those behind its hull of competing phases."]}}